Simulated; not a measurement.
{"formula": "Y2PdAg3", "space_group": "Pmm2", "property": "Bader charges", "method": {"name": "r²SCAN, with Bader's analysis of the density", "program": "our DFT code", "known_error": "In our tests on over 100 crystals, our DFT code's and VASP's mean charges of an element differed by 0.01 e in the median, and by about 0.3 e at most, in perchlorates, where our DFT code's match a calculation with all the electrons."}, "notes": ["Sites are numbered by element in the order of the structure's list, and are given only where an element's atoms differ by 0.05 e or more.", "A Bader charge is not an oxidation state: in a salt it's usually smaller, and in an alloy it also counts how the atoms share the space.", "Our own script averages the atoms' charges, and gives any maximum of the density on a bond between two like atoms of a non-metal or metalloid to those atoms.", "Electrons between the atoms, as in an electride, count as an atom's unless the density has a maximum there."], "values": {"mean_charges_e": {"Y": 1.7, "Pd": -1.15, "Ag": -0.75}, "charges_of_unlike_sites_e": {"Ag1": -0.69, "Ag2": -0.83, "Ag3": -0.73}, "mean_basin_volumes_Å3": {"Y": 16.4, "Pd": 24.3, "Ag": 24.1}}, "structure": {"cell": {"a": 3.447, "b": 4.688, "c": 8.015}, "sites": [["Y", "1a", 0, 0, 0], ["Y", "1b", 0, 0.5, 0.4559], ["Pd", "1c", 0.5, 0, 0.3079], ["Ag", "1c", 0.5, 0, 0.6434], ["Ag", "1d", 0.5, 0.5, 0.1383], ["Ag", "1d", 0.5, 0.5, 0.8037]], "relaxed_in": "r²SCAN", "starting_structure": "a calculated one from the Alexandria database"}, "ground_state": {"method": "r²SCAN", "program": "our DFT code", "energy_above_hull_meV_per_atom": 86, "magnetic_order": "none"}, "run_times": {"this_property": ["Our DFT code, r²SCAN single point with Bader charges (6 atoms, 720 k-points): 42 s on 4 vCPUs (Intel Xeon)."]}}